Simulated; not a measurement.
{"material": "amorphous Pd₈₁Si₁₄Cu₅", "nominal_atomic_percent": {"Cu": 5.0, "Pd": 81.0, "Si": 14.0}, "how_its_cells_were_made": "The learned potential PET-MAD-S 1.6 cooled 6 melts of about 100 atoms (starting temperature 1800 to 1900 K) at 20 to 21 K/ps, with its pressure corrected to DFT's, to 45% of their starting temperature, and then to 300 K in a few ps. VASP, in r²SCAN at one k-point, without spin, then relaxed each glass's atoms and volume at 0 K. So fast a quench leaves more disorder than a real glass has, and the composition may really crystallise or unmix.", "cell": "Number 5 of 6. One cell's values scatter about the glass's.", "atoms_in_the_cell": {"Cu": 4, "Pd": 80, "Si": 14}, "structure": {"method": "A learned potential's quench, relaxed in r²SCAN by VASP.", "cubic_cell_side_angstrom": 11.323, "positions_angstrom": {"Cu": [[6.51, 7.97, 11.26], [5.1, 10.13, 5.4], [6.11, 1.43, 1.25], [3.84, 1.63, 7.2]], "Pd": [[3.55, 1.03, 4.7], [7.21, 3.28, 6.34], [10.38, 5.07, 0.32], [2.47, 8.63, 8.62], [6.48, 7.95, 5.43], [1.44, 5.94, 10.22], [10.97, 6.33, 6.06], [9.81, 10.62, 5.45], [10.19, 5.83, 8.89], [3.63, 1.98, 1.86], [2.44, 2.86, 9.22], [10.59, 3.27, 2.43], [1.05, 11.19, 4.91], [11.25, 8.26, 9.95], [8.46, 5.62, 5.73], [6.98, 7.89, 2.76], [10.84, 0.41, 2.81], [7.73, 5.66, 10.88], [8.52, 3.41, 4.04], [6.86, 10.21, 1.23], [3.92, 7.91, 6.4], [9.15, 9.62, 2.59], [8.16, 3.54, 1.27], [6.61, 5.39, 3.89], [0.2, 9.08, 3.54], [8.48, 7.92, 9.48], [4.08, 7.24, 10.58], [5.08, 3.66, 8.18], [6.23, 1.69, 4.04], [9.07, 3.38, 9.77], [4.95, 10.93, 2.97], [2.81, 5.43, 5.79], [3.0, 4.34, 3.19], [0.41, 4.23, 4.76], [8.92, 1.1, 7.59], [4.37, 6.81, 3.8], [1.45, 3.61, 0.66], [5.38, 1.05, 9.31], [1.22, 8.49, 6.12], [2.87, 10.6, 6.59], [5.94, 7.57, 8.45], [9.13, 8.11, 4.86], [5.55, 6.02, 1.26], [2.33, 9.29, 11.25], [0.31, 7.33, 1.25], [11.16, 10.05, 0.77], [4.49, 8.61, 1.66], [3.48, 5.92, 8.33], [0.34, 10.7, 7.62], [2.79, 6.32, 1.43], [9.61, 10.53, 9.6], [1.33, 1.87, 6.81], [8.32, 1.08, 2.44], [3.81, 4.49, 10.96], [1.47, 6.75, 3.88], [1.45, 2.1, 3.31], [9.92, 3.64, 7.04], [10.25, 1.61, 0.35], [3.05, 9.22, 4.21], [2.81, 0.06, 9.17], [10.16, 8.5, 7.43], [7.53, 5.2, 8.28], [7.79, 1.14, 10.62], [4.98, 10.04, 7.93], [10.49, 1.86, 5.08], [9.92, 6.01, 3.24], [1.6, 0.98, 0.1], [6.2, 3.33, 10.71], [5.51, 5.69, 6.41], [6.26, 0.77, 6.65], [5.56, 3.63, 2.31], [7.73, 9.8, 7.17], [4.71, 3.47, 5.26], [9.03, 7.63, 0.82], [7.33, 10.43, 4.34], [1.04, 4.57, 7.67], [11.21, 1.65, 9.12], [2.18, 10.9, 2.32], [4.33, 11.14, 0.32], [6.86, 10.05, 9.84]], "Si": [[5.58, 5.54, 9.7], [7.19, 2.44, 8.53], [9.0, 10.92, 0.61], [3.89, 2.08, 10.88], [7.93, 5.79, 1.97], [4.58, 9.43, 10.11], [0.18, 3.89, 9.86], [0.73, 5.12, 2.34], [8.25, 1.19, 5.19], [8.05, 7.41, 7.16], [2.44, 3.13, 5.26], [2.14, 8.49, 2.21], [0.87, 6.99, 8.01], [0.68, 10.61, 9.91]]}}, "density": {"method": "The volume that VASP's r²SCAN gave after the learned potential's quench.", "known_error": "Against 31 measured amorphous metals it was 3% high on average, and its root-mean-square error in a change was 9%.", "g_per_cm3": 10.5}, "resistivity": {"method": "Calculated by the Kubo–Greenwood formula, in r²SCAN without spin, by our plane-wave PAW DFT code, at 500 eV on a shifted 3×3×3 mesh. The formula's delta function is broadened to a half-width of 0.1 eV at 1/e of its height. The conductivity is averaged over the axes. The structure is VASP's relaxed one, with no thermal motion, so the temperature enters only by the Fermi function. Spin–orbit coupling, localisation beyond the cell, and a real sample's impurities, voids and surfaces are left out.", "known_error": "It narrowly missed our bar on 93 measured amorphous metals with under 40% of Mn, Fe and Co. It was about 10% low on average, and the root-mean-square error of the logarithm was 26% (32% among films), against 53% for one constant. By a split made afterwards, the 71 that are based on transition metals give 21% against 28%, with 83% of clearly different pairs in the right order, where our bar is 85%. All ten that measure over 300 µΩ cm came out at 0.4 to 0.7 of that. Only one of the 93 held nitrogen, and none was a boride or phosphide of an early transition metal.", "cautions": ["Some of these results are doubtful; see the notes after them."], "at_300_k_microohm_cm": 86.4, "at_other_broadenings_microohm_cm": {"0.05 eV": 87.2, "0.2 eV": 103.0, "0.4 eV": 135.0}, "notes_on_the_results": {"cautions": ["In this cell, the program found no broadening at which the conductivity is level at 300 K.", "Among the 16 checked alloys that were calculated at under 100 µΩ cm, one constant did nearly as well as this method (27% against 24%), and so good a conductor can need a larger cell."]}}, "density_of_states": {"method": "Our sums over the same levels, in r²SCAN without spin, by our plane-wave PAW DFT code, each broadened by exp(−x²/s²) with s = 0.15 eV, and counting both spins.", "known_error": "It wasn't checked against measurements. A measured Sommerfeld coefficient is larger than the bare one, by the electrons' coupling to vibrations and spins.", "at_the_fermi_level_per_ev_and_atom": 0.48}, "run_times": ["r²SCAN ground state and Kubo–Greenwood sums in our DFT code (98 atoms): 287 s on 16 vCPUs (AMD EPYC)."]}